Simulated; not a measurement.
{"formula": "SrMgSbF", "space_group": "P4/nmm", "property": "surface energy and band edges", "of": {"face": "(1 0 1)", "termination": "Sr, with MgF at 0.52 Å beneath it as cut"}, "method": {"name": "r²SCAN on a slab, with HSE06 for the band edges that are marked so", "program": "our DFT code", "known_error": "In our tests on ten faces, ionisation energies were on average 0.4 eV off in HSE06 and 0.8 in r²SCAN, and up to 1.1 and 1.7 too low (MgO), and seven faces' affinities 0.3 and 0.4 eV off on average, and up to 0.9 and 1.2; the surface energy is untested."}, "notes": ["The band edges are the crystal's own, and leave out the face's states in the gap.", "The cut breaks 8.6 Sr–Sb (3.61 Å), 4.3 Mg–Sb (2.85 Å) and 4.3 Sr–F (2.54 Å) bonds per nm², besides 4.3 Mg–Mg (3.16 Å) contacts, for the two new faces together.", "The slab is bare and stoichiometric. A learned potential (PET-OMat) chose its cut and starting positions, from which r²SCAN relaxed it, with its middle held. A reconstruction may have been missed.", "The remaining notes are on the crystal's structure and ground state.", "The gap in r²SCAN is typically 20 to 30% too narrow, by our tests.", "With spin–orbit coupling a gap in r²SCAN is usually too narrow, so it needn't be nearer the real one than the gap without."], "values": {"surface_energy_J_per_m2": 0.59, "ionisation_energy_eV": 3.24, "electron_affinity_eV": 1.71, "ionisation_energy_hse06_eV": 3.39, "electron_affinity_hse06_eV": 1.71, "gap_at_face_eV": 1.2, "filled_surface_states_above_valence_top_eV": 0.34, "tensile_surface_stress_averaged_over_directions_N_per_m": 0.1, "outer_atoms_move_out_from_slab_middle_A": {"Sr": -0.45}}, "structure": {"origin_choice": 2, "cell": {"a": 4.467, "c": 9.442}, "sites": [["Sr", "2c", 0.25, 0.25, 0.3725], ["Mg", "2a", 0.75, 0.25, 0], ["Sb", "2c", 0.25, 0.25, 0.8121], ["F", "2b", 0.75, 0.25, 0.5]], "relaxed_in": "r²SCAN", "starting_structure": "a calculated one from the Alexandria database", "slab": {"atoms": 40, "thickness_A": 20.2, "surface_cell": {"a": 4.47, "b": 10.45, "gamma": 90.0}}}, "ground_state": {"method": "r²SCAN", "program": "our DFT code", "energy_above_hull_meV_per_atom": 24, "magnetic_order": "none"}, "repeats": [{"of": "a slab", "report": ["VASP repeated this slab, with its atoms where our DFT code left them. Its figures, with our DFT code's in brackets, are: surface energy 0.59 J/m² (0.59 J/m²); surface stress 0.0 N/m (0.1 N/m); ionisation energy 3.24 eV (3.24 eV); electron affinity 1.71 eV (1.71 eV); ionisation energy in HSE06 3.39 eV (3.39 eV); electron affinity in HSE06 1.71 eV (1.71 eV).", "Its runs were for 2 slabs together."]}], "notes_on_the_results": {"notes": ["The values leave out spin–orbit coupling, which takes the crystal's gap from 1.54 to 1.37 eV, and can move both band edges.", "Another cut of this face gives 0.66 J/m²."]}, "run_times": {"this_property": ["The learned potential PET-OMat, first guess at the structure, which DFT may not use (8 atoms): 9 s on 4 vCPUs (Intel Xeon).", "The learned potential PET-OMat, screening and relaxations of candidate slabs, 3 runs (at most 128 atoms): from 25 s (1 face) to 2.9 min (12 faces) on 16 vCPUs, summing to 3.9 min.", "Our DFT code, r²SCAN relaxation in a fixed cell, 8 runs (8 k-points, cell with vacuum): from 15 s (24 atoms, 5 steps) to 39 s (40 atoms, 6 steps) on 16 vCPUs, summing to 3.6 min.", "Our DFT code, r²SCAN single point, 5 runs (cell with vacuum): from 17 s (40 atoms, 15 k-points) to 25 s (48 atoms, 10 k-points) on 16 vCPUs (AMD EPYC), summing to 1.7 min.", "Our DFT code, r²SCAN single point, 10 runs: from 7 s (8 atoms, 60 k-points) to 55 s (24 atoms, 10 k-points, cell with vacuum) on 4 vCPUs, summing to 4.9 min.", "Our DFT code, r²SCAN single point with band energies, 4 runs (bands at 21 k-points, cell with vacuum): from 37 s (40 atoms, 15 k-points) to 64 s (48 atoms, 10 k-points) on 16 vCPUs (AMD EPYC), summing to 3.2 min.", "Our DFT code, r²SCAN single point with band energies (8 atoms, 75 k-points, bands at 1 k-point): 7 s on 4 vCPUs (Intel Xeon).", "Our DFT code, HSE06 single point with band energies (8 atoms, 75 k-points, bands at 3 k-points): 16 s on 16 vCPUs (Intel Xeon).", "Our DFT code, HSE06 single point, 4 runs (cell with vacuum): from 27 s to 48 s (both of those: 24 atoms, 6 k-points) on 16 vCPUs, summing to 2.3 min.", "Together these used 4.3 vCPU-hours.", "These runs were for 4 cuts of its faces together."]}}